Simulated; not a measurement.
{"formula": "CsCoMo2O8", "space_group": "C2/m", "property": "relaxed structure and formation energy", "method": {"name": "r²SCAN+U (U = 2.3 eV on Co and 2.7 eV on Mo)", "program": "dft", "known_error": "On oxides and halides with a U in our tests, it missed measured formation enthalpies by 0.03 eV per atom and volumes by 1% on average. Its competing phases and elements may have used any of our builds. Put on one zero, their energies agreed within 0.13 meV per atom in nine of ten, but about one magnetic run in fifty ended in another state."}, "notes": ["The hull is built from a list of measured and predicted phases of these elements, in the same method. Most of those were relaxed by a learned potential and then loosely by DFT, which in a few left the potential's cell as it was.", "The energies of the metals with a U, and of O₂, F₂ and Cl₂, each have a shift that is fitted to measured formation enthalpies.", "A label such as O1 counts that element's sites, in the structure's order.", "The formation energy is relative to bcc Cs, Co's fitted energy, Mo's fitted energy and O₂'s fitted energy.", "Our list of phases has no other structure of this formula, so none was compared.", "In a compound of low-spin Fe, Co or Ni without moments, the gap in r²SCAN+U can be too wide as well as too narrow."], "caution": "Some of these results are doubtful; see the notes after them.", "structure": {"cell": {"a": 8.869, "b": 5.585, "c": 8.518, "beta": 95.1}, "sites": [["Cs", "2a", 0, 0, 0], ["Co", "2c", 0, 0, 0.5], ["Mo", "4i", 0.3716, 0, 0.6781], ["O", "4i", 0.2111, 0, 0.5403], ["O", "4i", 0.3236, 0, 0.87], ["O", "8j", 0.0145, 0.2389, 0.344]], "relaxed_in": "r²SCAN+U (U = 2.3 eV on Co and 2.7 eV on Mo)", "before_relaxation": {"source": "a calculated one from the Open Quantum Materials Database", "space_group": "C2/m", "cell": {"a": 8.976, "b": 5.658, "c": 8.37, "beta": 94.78}, "sites": [["Cs", "2a", 0, 0, 0], ["Co", "2c", 0, 0, 0.5], ["Mo", "4i", 0.3734, 0, 0.6904], ["O", "4i", 0.2197, 0, 0.5424], ["O", "4i", 0.3165, 0, 0.8855], ["O", "8j", 0.0121, 0.2404, 0.3313]]}}, "values": {"formation_energy_eV_per_atom": -1.852, "energy_above_hull_meV_per_atom": 28, "band_gap_eV": 2.73, "gap_is_direct": false, "least_direct_gap_eV": 2.77, "density_g_per_cm3": 4.04, "volume_Å3_per_atom": 17.51, "magnetic_order": "none", "dimensions_of_bonding": 3, "is_polar": false, "nearest_neighbours_Å": {"Mo–O": 1.73, "Co–O": 1.87, "Cs–O": 3.17}, "neighbours": {"Cs": "10 O (2 at 3.17, 4 at 3.21 and 4 at 3.34 Å)", "Co": "6 O (2 at 1.87 and 4 at 1.90 Å) [CoO₆ octahedron]", "Mo": "4 O (1 at 1.73, 1 at 1.76 and 2 at 1.79 Å) [MoO₄ tetrahedron]", "O1": "1 Mo at 1.76 Å and 1 Co at 1.87 Å (Mo–O–Co 149°)", "O2": "1 Mo at 1.73 Å and 3 Cs (1 at 3.17 and 2 at 3.34 Å)", "O3": "1 Mo at 1.79 Å, 1 Co at 1.90 Å (Mo–O–Co 136°) and 1 Cs at 3.21 Å"}, "shortest_distances_of_other_pairs_Å": {"Co–Mo": 3.42, "Mo–Mo": 3.95}, "lowest_mixture_of_other_formulas": [{"formula": "Cs2Mo5O16", "space_group": "C2/c", "share_of_atoms": 0.479, "formation_energy_eV_per_atom": -2.028, "structure_is_from": "the Materials Project"}, {"formula": "Cs2Mo3O10", "space_group": "C2/c", "share_of_atoms": 0.312, "formation_energy_eV_per_atom": -2.094, "structure_is_from": "the Materials Project"}, {"formula": "Co3O4", "space_group": "Fd-3m", "share_of_atoms": 0.194, "formation_energy_eV_per_atom": -1.309, "structure_is_from": "the Materials Project"}, {"formula": "O2", "share_of_atoms": 0.014}], "energy_above_that_mixture_meV_per_atom": 28}, "notes_on_the_results": {"notes": ["DFT reaches this structure both by itself and after a learned potential has taken the relaxation's first steps. No distortion of lower symmetry was looked for, except any that an order of spins or orbitals brings, so the crystal may be unstable against one.", "Through its 6 O, Co shares corners with 6 Mo. Through its 4 O, Mo shares corners with 3 Co. That count leaves out Cs.", "This is the lowest state found from five collinear starts. With the two compared states relaxed and with the full k-points, this state lies 60 meV per Co below parallel spins.", "In its magnetic order, a distortion shifts atoms by up to 0.03 Å, which is averaged out in the structure that is given.", "Occupations of the d shells' natural orbitals, out of 1 for each spin, with U = 2.3 eV on Co and 2.7 eV on Mo: Co, 0.99 × 3, 0.31 × 2 in both spins; Mo, 0.41 × 3, 0.39, 0.37 in both spins.", "A run that starts from free atoms' orbitals, with high parallel spins, ends instead in another insulating state with moments of 3.0 μB. That lies 42 meV per atom above the lowest state that a search of the orbitals finds, with both on a starting guess that a learned potential had relaxed and DFT hadn't.", "The band gap is indirect, from the zone-boundary point k = (0.5, 0.5, −0.5) to a point near k = (0.55, 0, 0.14). The least direct gap lies at a point near k = (0.67, 0, 0.25). Here k is in the reciprocal axes of the conventional cell."]}, "run_times": {"relaxation_and_ground_state": ["The learned potential PET-OMat, first guess at the structure, which DFT may not use (12 atoms): 11 s on 4 vCPUs (Intel Xeon).", "r²SCAN+U single point, 13 runs (12 atoms): from 6 s (48 k-points, light settings) to 38 s (48 k-points, spin-polarised) on 4 vCPUs, summing to 4.0 min.", "r²SCAN+U single point, 14 runs (spin-polarised): from 7 s (12 atoms, 128 k-points, light settings) to 35 s (24 atoms, 63 k-points, light settings) on 16 vCPUs, summing to 4.9 min.", "r²SCAN+U search for the lowest filling of the orbitals, 4 runs (12 atoms, spin-polarised, light settings): from 62 s to 2.8 min (both of those: 16 k-points) on 4 vCPUs, summing to 7.7 min.", "r²SCAN+U relaxation, 11 runs: from 11 s (12 atoms, 48 k-points, spin-polarised, 8 steps) to 56 s (12 atoms, 48 k-points, spin-polarised, 13 steps) on 16 vCPUs, summing to 5.0 min.", "r²SCAN+U single point with band energies, 2 runs (12 atoms, 196 k-points): 12 s (bands at 51 k-points) and 15 s (bands at 134 k-points) on 16 vCPUs (Intel Xeon).", "Together these used 3.6 vCPU-hours."]}}